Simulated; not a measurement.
{"material": "amorphous Ge₃₄Te₃₉Se₂₇", "family": "selector and phase-change alloys", "design": {"base": "Se", "second": "Ge", "second_percent": 34, "third": "Te", "third_percent": 39, "fourth": null, "fourth_percent": 0}, "nominal_atomic_percent": {"Ge": 34.0, "Se": 27.0, "Te": 39.0}, "method": "One cell of this glass, which learned potentials quenched from the melt and DFT then relaxed. One cell's values scatter about the glass's. The melts were cooled under a load, which was chosen to bring six trial glasses near their measured densities. So fast a quench leaves more disorder than a real glass has, and the composition may really crystallise or unmix. VASP then calculated the cells in r²SCAN+rVV10 at one k-point, without spin. A cell counts as relaxed if no force is over 0.15 eV/Å. A learned potential proposes how the ions follow a strain or a field, and directions in which it slides are pinned. That can leave one cell's modulus a fifth too high. The moduli are Voigt's averages, an upper bound. Neighbours are counted within 0.4 Å of the sum of their covalent radii but not across four-membered rings, and their means are over the atoms. The mean bond length averages each kind of bond's median. The formation energy is from the elements' crystals and molecules, whose runs had their own cutoff and k-meshes, with no correction. The electrons' responses are plain r²SCAN's. The spectrum is of independent electrons on a finer mesh, with the empty bands raised by HSE06's shift. Tauc's line is fitted where α is 100,000 to 400,000 per cm. The index is at 1550 nm, from that spectrum alone. The index leaves out the defects' absorption, below the Tauc gap or under 0.25 eV in r²SCAN. A nearly gapless cell's index can be a fifth from the others'.", "check_against_measurements": {"summary": "Against measurements on chalcogenide films and glasses, this method's mean error, and its root-mean-square error in a change, were: density 3% low and 4% (32 cases, and 1 with no value); Young's modulus 14% low and 20% (32 cases); index 7% high and 11% (18 cases); dielectric constant κ 4% high and 24% (8 cases, and 2 with no value); Tauc gap 22% low and 29% (27 cases). Over amorphous materials of all sorts, they were 1% high and 2% for 50 bond lengths, and 1% high and 13% for 53 coordination numbers. Between like materials the Tauc gap did no better than predicting no change. There were too few cases to judge dielectric constant κ. No formation energy or thermal conductivity was compared.", "properties": {"density": {"bar": "met", "least_change_taken_as_resolved": "10%"}, "Young's modulus": {"bar": "missed, with an error in a change of 20%, against a bar of 13% and 44% for predicting no change", "least_change_taken_as_resolved": "22%"}, "refractive index": {"bar": "missed, with an error in a change of 11%, against a bar of 3.5% and 22% for predicting no change", "least_change_taken_as_resolved": "13%"}, "mean bond length": {"bar": "missed, with an error in a change of 2.7% among films, against a bar of 2% and 22% for predicting no change", "least_change_taken_as_resolved": "4%"}, "mean coordination number": {"bar": "missed, with an error in a change of 13% (15% among films), against a bar of 10% and 69% for predicting no change", "least_change_taken_as_resolved": "17%"}}, "failed": {"Tauc gap, between like materials": "an error in a change of 29%, against a bar of 9% and 24% for predicting no change"}}, "atoms_in_the_cell": {"Ge": 34, "Se": 27, "Te": 39}, "density_g_per_cm3": 4.965, "youngs_modulus_gpa": 22.969, "mean_coordination": 2.74, "mean_bond_length_angstrom": 2.569, "formation_energy_ev_per_atom": -0.038, "static_dielectric_constant": 23.992, "refractive_index": 4.052, "tauc_gap_ev": 0.422, "bulk_modulus_gpa": 17.515, "shear_modulus_gpa": 8.962, "electronic_dielectric_constant": 13.969, "hse06_gap_between_levels_at_gamma_ev": 0.6, "failures": [], "structure_from_the_learned_potential": {"cubic_cell_side_angstrom": 14.691, "positions_angstrom": {"Ge": [[11.851, 6.922, 2.76], [7.915, 11.649, 2.806], [11.042, 1.842, 8.262], [7.659, 6.504, 1.799], [5.581, 12.549, 13.263], [10.431, 1.81, 5.095], [4.731, 3.53, 11.555], [3.584, 4.457, 5.191], [0.904, 3.036, 3.741], [14.187, 9.29, 9.294], [12.97, 3.77, 10.822], [1.172, 6.792, 7.251], [13.064, 0.909, 2.511], [1.961, 10.448, 5.975], [1.56, 14.402, 2.304], [6.463, 4.528, 13.061], [12.482, 12.525, 0.126], [14.114, 8.115, 14.292], [14.454, 0.31, 11.568], [13.443, 8.336, 5.385], [5.799, 13.306, 1.864], [0.507, 12.885, 9.004], [9.273, 3.286, 11.105], [12.506, 10.458, 11.871], [0.227, 11.175, 12.256], [11.703, 11.304, 2.563], [4.492, 1.121, 4.036], [4.459, 6.442, 8.374], [4.662, 11.627, 4.894], [7.365, 4.855, 6.257], [1.712, 5.216, 12.623], [4.565, 9.618, 1.393], [8.382, 6.405, 9.784], [4.407, 6.947, 14.471]], "Se": [[11.856, 10.079, 9.639], [1.225, 9.576, 13.706], [2.711, 3.04, 12.906], [5.346, 4.844, 0.466], [12.365, 2.65, 3.957], [6.197, 7.703, 9.365], [13.195, 13.561, 10.141], [6.014, 8.709, 14.43], [7.597, 4.044, 9.601], [13.553, 7.344, 7.787], [12.309, 8.244, 12.79], [2.553, 7.824, 8.882], [5.103, 2.696, 5.72], [4.379, 14.613, 12.868], [9.983, 1.18, 10.287], [13.209, 2.703, 8.718], [10.057, 3.488, 6.79], [11.615, 5.124, 1.351], [0.299, 1.886, 1.432], [11.076, 12.065, 12.856], [2.845, 4.397, 2.974], [12.762, 6.103, 4.754], [10.954, 5.0, 11.227], [2.953, 7.838, 1.45], [4.04, 10.834, 7.082], [3.532, 6.745, 12.253], [2.149, 0.822, 4.502]], "Te": [[1.434, 4.242, 6.761], [8.191, 2.598, 13.408], [6.018, 10.911, 11.275], [9.476, 8.02, 3.376], [11.397, 10.477, 5.284], [11.077, 14.509, 6.649], [4.891, 1.191, 1.504], [7.529, 6.772, 12.442], [13.489, 8.915, 2.075], [8.765, 11.369, 5.46], [7.146, 13.447, 8.153], [8.451, 4.636, 3.759], [9.143, 6.981, 6.733], [3.705, 11.912, 0.338], [10.028, 13.648, 3.002], [8.411, 1.814, 3.421], [3.843, 3.998, 9.144], [2.346, 11.672, 3.676], [13.182, 2.157, 12.853], [7.695, 13.199, 14.549], [7.491, 9.16, 7.119], [5.053, 6.574, 5.758], [1.603, 8.002, 4.977], [5.931, 1.039, 11.178], [11.208, 0.219, 0.701], [9.497, 9.959, 1.346], [8.168, 12.398, 10.535], [13.983, 13.441, 3.566], [0.23, 13.445, 13.694], [0.169, 5.554, 10.545], [5.923, 9.645, 3.645], [4.716, 14.482, 8.955], [9.574, 6.088, 14.608], [14.364, 11.164, 7.18], [2.19, 11.705, 10.606], [6.053, 13.873, 5.011], [1.357, 0.239, 7.733], [1.792, 1.432, 10.23], [0.245, 5.642, 0.029]]}}, "structure_relaxed_by_dft": {"cubic_cell_side_angstrom": 14.742, "positions_angstrom": {"Ge": [[12.027, 7.088, 2.614], [8.03, 11.814, 3.088], [11.252, 2.061, 8.211], [7.684, 6.577, 1.752], [5.601, 12.503, 13.307], [10.502, 1.923, 5.081], [4.772, 3.395, 11.57], [3.586, 4.457, 5.101], [0.86, 2.88, 3.771], [14.273, 9.343, 9.38], [13.172, 3.833, 10.895], [1.325, 6.842, 7.324], [12.948, 0.995, 2.326], [1.789, 10.634, 6.053], [1.479, 14.397, 2.322], [6.493, 4.53, 13.01], [12.141, 12.672, 0.194], [14.201, 7.992, 14.292], [14.56, 0.302, 11.917], [13.46, 8.177, 5.571], [5.794, 13.203, 1.838], [0.438, 13.033, 9.216], [9.414, 3.506, 10.976], [12.521, 10.398, 11.988], [0.142, 11.12, 12.463], [11.757, 11.526, 2.541], [4.439, 1.04, 4.075], [4.713, 6.334, 8.355], [4.535, 11.783, 4.888], [7.227, 4.904, 6.089], [1.86, 5.235, 12.766], [4.516, 9.627, 1.527], [8.422, 6.685, 9.657], [4.508, 6.917, 14.6]], "Se": [[11.927, 10.095, 9.715], [1.282, 9.322, 13.503], [2.82, 2.999, 13.039], [5.497, 4.823, 0.473], [12.242, 2.805, 3.686], [6.177, 7.843, 9.499], [13.211, 13.693, 10.342], [6.104, 8.696, 14.717], [7.625, 4.291, 9.618], [13.737, 7.276, 7.913], [12.38, 8.146, 12.784], [2.772, 7.83, 8.862], [5.043, 2.668, 5.714], [4.463, 14.642, 12.979], [10.007, 1.384, 10.117], [13.412, 2.924, 8.694], [10.204, 3.65, 6.722], [11.909, 5.447, 1.017], [0.281, 1.901, 1.43], [10.967, 11.94, 12.918], [2.797, 4.192, 2.912], [12.944, 6.08, 4.575], [11.125, 5.168, 10.97], [3.004, 7.757, 1.516], [3.859, 11.122, 7.113], [3.746, 6.718, 12.353], [2.124, 0.651, 4.568]], "Te": [[1.485, 4.301, 6.749], [8.429, 2.786, 13.328], [5.881, 10.7, 11.395], [9.61, 8.085, 3.261], [11.628, 10.051, 5.512], [11.278, 14.734, 6.644], [4.829, 1.034, 1.534], [7.459, 6.88, 12.517], [13.587, 9.106, 1.862], [9.035, 11.449, 5.583], [7.081, 13.17, 8.183], [8.47, 4.552, 3.652], [8.897, 7.086, 6.687], [3.658, 11.826, 0.287], [10.174, 13.587, 3.473], [8.419, 1.709, 3.502], [3.674, 3.745, 9.252], [2.178, 11.648, 3.642], [12.87, 2.158, 12.882], [7.721, 13.161, 14.614], [7.449, 9.438, 6.917], [5.05, 6.584, 5.461], [1.543, 8.17, 5.065], [6.114, 0.912, 11.317], [11.276, 0.448, 0.394], [9.452, 10.143, 1.387], [8.115, 11.891, 10.446], [13.88, 13.647, 3.567], [14.649, 13.204, 14.108], [0.381, 5.605, 10.641], [5.848, 9.757, 3.799], [4.799, 14.498, 9.108], [9.482, 6.337, 14.475], [14.271, 11.325, 7.341], [2.077, 11.858, 10.878], [6.083, 13.932, 5.06], [1.465, 0.248, 7.901], [1.951, 1.537, 10.369], [0.161, 5.497, 0.009]]}}, "run_times": ["melt and quench on a learned NEP in LAMMPS, and an anneal on PET-MAD-S 1.6, 6 runs (100 atoms): 1,105 to 1,145 s each on 4 vCPUs (AMD EPYC).", "r²SCAN+rVV10 relaxation in VASP, 6 runs (100 atoms): 768 to 1,789 s each on 16 vCPUs (AMD EPYC).", "r²SCAN response to a field in VASP, 3 runs (100 atoms): 3,252 to 7,181 s each on 16 vCPUs (AMD EPYC).", "r²SCAN+rVV10 force constants in VASP, 3 runs (100 atoms): 691 to 853 s each on 16 vCPUs (AMD EPYC).", "r²SCAN+rVV10 elastic constants in VASP, 6 runs (100 atoms): 1,139 to 1,804 s each on 16 vCPUs (AMD EPYC).", "HSE06 levels in VASP, 4 runs (100 atoms): 159 to 401 s each on 16 vCPUs (AMD EPYC).", "r²SCAN optical spectrum in VASP, 4 runs (100 atoms): 751 to 895 s each on 16 vCPUs (AMD EPYC).", "r²SCAN response to a field in VASP, with no result: 8,760 s on 16 vCPUs (AMD EPYC)."]}